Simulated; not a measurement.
{"formula": "TiTaFe2Ir2Al2", "space_group": "P-4m2", "property": "magnetic ground state among collinear orders", "method": {"name": "r²SCAN", "program": "dft", "known_error": "On metals of V to Ni other than oxides and halides in our tests, it told rightly whether a magnet has a net moment or is an antiferromagnet in 82 of 96, made strong magnets' net moments 14% too large on average, and gave moments to 13 of 22 that have no magnetic order. Its competing phases and elements may have used any of our builds. Put on one zero, their energies agreed within 0.13 meV per atom in nine of ten, but about one magnetic run in fifty ended in another state."}, "notes": ["The moments are spins alone, and a site's is that within a sphere whose radius is about 0.4 of its atom's shortest bond.", "The values with spin–orbit coupling rest on a further run, with no atom moved and the spins started along c. All the others leave it out.", "r²SCAN puts the magnetic metals Cr, Fe and Co too low in energy beside many of their compounds, so one that has been made can seem unstable, most of all where that element is among its competing phases.", "Plain r²SCAN's moments in the antiferromagnetic metals that we tested were about right where the measured ones are large, but 1 to 2 μB too high where those are about 2 μB or less. Plain r²SCAN also gives moments, small or large, to many metals that have no magnetic order."], "caution": "Some of these results are doubtful; see the notes after them.", "values": {"magnetic_order": "antiferromagnetic", "kind_of_order_is_decided_in_this_method": true, "net_moment_μB_per_formula_unit": 0.0, "site_moments_μB": {"Fe": [1.47, -1.47]}, "with_spin_orbit": {"sizes_of_spin_moments_μB": {"Fe": 1.47}}, "without_it_on_the_same_k_points": {"sizes_of_spin_moments_μB": {"Fe": 1.46}}, "list_of_orders": [{"order": "the ground state's order (spins opposed in half of the Fe–Fe pairs at 4.24 Å, half at 4.27 Å, all at 4.31 Å and all at 5.94 Å)", "energy_meV_per_magnetic_atom": -71}, {"order": "spins opposed in half of the Fe–Fe pairs at 4.24 Å, half at 4.27 Å, all at 4.31 Å and none at 5.94 Å", "energy_meV_per_magnetic_atom": -59}, {"order": "spins opposed in all of the Fe–Fe pairs at 4.24 Å, all at 4.27 Å, none at 4.31 Å and none at 5.94 Å", "energy_meV_per_magnetic_atom": -58}, {"order": "spins opposed in none of the Fe–Fe pairs at 4.24 Å, all at 4.27 Å, none at 4.31 Å and all at 5.94 Å", "energy_meV_per_magnetic_atom": -44}, {"order": "parallel spins (0.9 μB on Fe)", "energy_meV_per_magnetic_atom": 0}]}, "structure": {"cell": {"a": 4.306, "c": 5.944}, "sites": [["Ti", "1a", 0, 0, 0], ["Ta", "1c", 0.5, 0.5, 0.5], ["Fe", "2g", 0, 0.5, 0.2483], ["Ir", "2g", 0, 0.5, 0.7518], ["Al", "1b", 0.5, 0.5, 0], ["Al", "1d", 0, 0, 0.5]], "relaxed_in": "r²SCAN", "starting_structure": "a calculated one from the Open Quantum Materials Database"}, "ground_state": {"method": "r²SCAN", "program": "dft", "energy_above_hull_meV_per_atom": 5}, "notes_on_the_results": {"notes": ["By their coarse meshes of k-points, the list's energies can be several meV off.", "Spins are opposed in half of the Fe–Fe pairs at 4.24 Å and in half at 4.27 Å. The spins form (111) layers 1.4 Å apart, two up and two down.", "This is the lowest state found from 23 collinear starts. The list's distances and energies, per Fe, are from rougher runs with fewer k-points, on one structure close to the final one. With the two compared states relaxed and with the full k-points, this state lies 70 meV per Fe below parallel spins. The list leaves out further states, from −27 up."]}}